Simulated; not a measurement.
{"formula": "(H3O)Cl·H2O", "space_group": "P2_1/c", "property": "electric field gradients and quadrupole couplings", "method": {"name": "r²SCAN+rVV10", "program": "dft", "known_error": "In our tests on 74 crystals, 83 quadrupole couplings of various elements lay typically 10% from the measured ones, and within 25% four times in five, though small ones can be far off."}, "notes": ["The gradients are for atoms at rest. Vzz is the tensor's principal value of largest size. A coupling is the size of eQVzz/h, for the isotope's tabulated quadrupole moment Q (Stone, IAEA, INDC(NDS)-0833, 2021). A site's number counts its element's sites in the structure's order.", "Our tests had no ²H. Where water or a CH₃, NH₃ or NH₄ group turns, a measured coupling is an average, and can be far smaller.", "The remaining notes are on the crystal's structure and ground state.", "In a crystal of molecules, the gap in r²SCAN+rVV10 was typically 35 to 45% narrower than by G₀W₀ in our tests."], "values": {"sites": {"O1": {"Vzz_1e21_V_per_m2": -12.8, "asymmetry": 0.38, "isotope": "17O", "quadrupole_coupling_size_MHz": 7.93, "highest_NQR_line_MHz": 2.32}, "O2": {"Vzz_1e21_V_per_m2": -15.8, "asymmetry": 0.53, "isotope": "17O", "quadrupole_coupling_size_MHz": 9.78, "highest_NQR_line_MHz": 2.8}, "H1": {"Vzz_1e21_V_per_m2": 0.8, "asymmetry": 0.33, "isotope": "2H", "quadrupole_coupling_size_MHz": 0.055, "highest_NQR_line_MHz": 0.046}, "H2": {"Vzz_1e21_V_per_m2": 2.8, "asymmetry": 0.13, "isotope": "2H", "quadrupole_coupling_size_MHz": 0.193, "highest_NQR_line_MHz": 0.151}, "H3": {"Vzz_1e21_V_per_m2": 2.86, "asymmetry": 0.13, "isotope": "2H", "quadrupole_coupling_size_MHz": 0.198, "highest_NQR_line_MHz": 0.155}, "H4": {"Vzz_1e21_V_per_m2": 3.55, "asymmetry": 0.15, "isotope": "2H", "quadrupole_coupling_size_MHz": 0.246, "highest_NQR_line_MHz": 0.193}, "H5": {"Vzz_1e21_V_per_m2": 3.53, "asymmetry": 0.15, "isotope": "2H", "quadrupole_coupling_size_MHz": 0.244, "highest_NQR_line_MHz": 0.192}, "Cl": {"Vzz_1e21_V_per_m2": 3.11, "asymmetry": 0.65, "Vzz_axis": "at 30° to the line to its nearest atom, an H", "isotope": "35Cl", "quadrupole_coupling_size_MHz": 6.14, "highest_NQR_line_MHz": 3.28}}}, "structure": {"cell": {"a": 3.848, "b": 11.877, "c": 6.743, "beta": 100.82}, "sites": [["O", "4e", 0.079, 0.1243, 0.0238], ["O", "4e", 0.1734, 0.5552, 0.1971], ["H", "4e", 0.0483, 0.5955, 0.3522], ["H", "4e", 0.1028, 0.6468, 0.5961], ["H", "4e", 0.23, 0.1915, 0.0675], ["H", "4e", 0.2577, 0.6017, 0.0959], ["H", "4e", 0.2775, 0.0198, 0.6942], ["Cl", "4e", 0.4584, 0.6744, 0.8473]], "relaxed_in": "r²SCAN+rVV10", "starting_structure": "a measured one from the Crystallography Open Database"}, "ground_state": {"method": "r²SCAN+rVV10", "program": "dft", "energy_above_hull_meV_per_atom": 2, "magnetic_order": "none"}, "notes_on_the_results": {"notes": ["By Löwdin's projections, Cl's p orbital along the axis of Vzz holds 1.82 electrons, and the two across it 1.90 each on average. These counts move charge from anions to cations, so they compare only between sites with like neighbours, and to about 0.03 electron. In our tests an imbalance of under 0.2 electron followed the gradient poorly."]}, "run_times": {"this_property": ["r²SCAN+rVV10 single point with electric field gradients (32 atoms, 140 k-points): 8 s on 16 vCPUs (AMD EPYC).", "r²SCAN+rVV10 single point (32 atoms, 140 k-points): 11 s on 16 vCPUs (AMD EPYC).", "Together these used 5.1 vCPU-minutes."]}}